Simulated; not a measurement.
{"formula": "LiCu2AsS4", "space_group": "I-42m", "property": "band gap", "method": {"name": "HSE06, without phonons or spin–orbit coupling, but for the values that name the coupling", "program": "dft", "known_error": "In our tests on 80 compounds of Cu or Ag, HSE06 missed the measured gap by 0.35 eV on average, and was usually too narrow."}, "notes": ["Coordinates of k are in the reciprocal axes of the conventional cell."], "values": {"band_gap_eV": 1.7, "gap_type": "indirect", "valence_top_at": "Γ", "conduction_bottom_at": "zone-boundary point k = (0.5, 0.5, 0)", "least_direct_gap_eV": 1.78, "least_direct_gap_at": "Γ", "band_gap_with_spin_orbit_eV": 1.68}, "structure": {"cell": {"a": 5.449, "c": 10.134}, "sites": [["Li", "2a", 0, 0, 0], ["Cu", "4d", 0, 0.5, 0.25], ["As", "2b", 0, 0, 0.5], ["S", "8i", 0.2324, 0.2324, 0.3702]], "relaxed_in": "r²SCAN", "starting_structure": "a calculated one from the Alexandria database"}, "ground_state": {"method": "r²SCAN", "program": "dft", "energy_above_hull_meV_per_atom": 12, "band_gap_eV": 0.83, "magnetic_order": "none"}, "notes_on_the_results": {"notes": ["The gap with spin–orbit coupling is HSE06's, less the 0.02 eV that the coupling takes from the gap in r²SCAN on this structure."]}, "run_times": {"this_property": ["HSE06 single point with band energies (8 atoms, 5×5×5 k-mesh, bands at 3 k-points): 41 s on 16 vCPUs (Intel Xeon).", "r²SCAN+SOC single point with band energies (8 atoms, 5×5×5 k-mesh, with a search for the band edges over many further k-points): 11 s on 16 vCPUs (AMD EPYC).", "Together these used 14 vCPU-minutes.", "Of these, the runs added for a study of the band edges with spin–orbit coupling (methods run: r²SCAN+SOC) used 2.9 vCPU-minutes.", "A calculation may also rest on runs that weren't added for it."]}}